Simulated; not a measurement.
{"formula": "La3Rh4Ga4", "space_group": "I-43m", "property": "plasma frequency and Fermi velocity", "method": {"name": "r²SCAN", "program": "The DFT code and BoltzTraP2 26.3.1", "known_error": "In our tests on 28 metals, its plasma frequencies missed the measured ones by 13% in the median and were mostly too high, most of all in the magnets Fe and FeSn, at 1.7 and 2.6 times the measured."}, "notes": ["BoltzTraP2 interpolated the bands from 104 irreducible k-points. The sums over the Fermi surface are at 300 K, without spin–orbit coupling. The plasma frequency is Drude's, unscreened. All electrons are taken to have one mean free path λ, which isn't calculated. Correlations that make electrons heavier are left out."], "structure": {"cell": {"a": 7.694}, "sites": [["La", "6b", 0, 0.5, 0.5], ["Rh", "8c", 0.129, 0.129, 0.129], ["Ga", "8c", 0.3088, 0.3088, 0.3088]], "relaxed_in": "r²SCAN", "starting_structure": "a calculated one from the Alexandria database"}, "values": {"plasma_frequency_eV": 3.12, "rms_fermi_velocity_1e5_m_per_s": 3.44, "resistivity_times_mean_free_path_1e-16_ohm_m2": 18.8}, "ground_state": {"method": "r²SCAN", "program": "dft", "energy_above_hull_meV_per_atom": 46, "magnetic_order": "none"}, "notes_on_the_results": {"notes": ["On their own k-mesh, these sums have 0.65 states per eV and atom at the Fermi level."]}, "run_times": {"this_property": ["r²SCAN single point with band energies, 2 runs (11 atoms, 6×6×6 k-mesh): 27 s (bands at 20 k-points) and 27 s (bands at 47 k-points) on 4 vCPUs.", "r²SCAN single point with band energies, 3 runs (11 atoms, 6×6×6 k-mesh): from 18 s (bands at 104 k-points) to 41 s (bands at 320 k-points) on 16 vCPUs (AMD EPYC), summing to 84 s.", "BoltzTraP2, band interpolation and Boltzmann transport, 3 runs (11 atoms, 6 bands): from 3 s (20 irreducible k-points) to 4 s (104 irreducible k-points) on 4 vCPUs (Intel Xeon), summing to 10 s.", "Together these used 27 vCPU-minutes."]}}